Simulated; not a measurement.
{"formula": "K2Te2O5", "space_group": "P2_1/c", "property": "lattice thermal conductivity", "of": {"temperature_K": 600}, "method": {"name": "the phonons' Boltzmann equation with three-phonon, four-phonon and isotope scattering, and wave-like tunnelling between branches, on forces from r²SCAN", "program": "The DFT code, phono3py 4.13 and FourPhonon 1.3, with our own scripts for the force constants", "known_error": "In our tests near 300 K, some in PBEsol, crystals that were too anharmonic for this method or had imaginary modes came out at 0.3 to 4 times the measured value."}, "notes": ["The crystal is taken as perfectly ordered, and any mixing of its elements on one kind of site, as in a solid solution, would usually lower the conductivity, and greatly if their masses differ widely.", "An element's sites are numbered in the order in which the structure lists them.", "Wavevectors q are in the reciprocal axes of the conventional cell.", "The values leave out spin–orbit coupling.", "The remaining notes are on the crystal's structure and ground state.", "The gap in r²SCAN is typically 20 to 30% too narrow, by our tests."], "caution": "Some of these results are doubtful; see the notes after them.", "values": {"conductivity_W_per_m_K": null}, "structure": {"cell": {"a": 7.749, "b": 15.253, "c": 5.489, "beta": 94.09}, "sites": [["K", "4e", 0.1188, 0.1814, 0.2363], ["K", "4e", 0.3726, 0.0675, 0.7667], ["Te", "4e", 0.1204, 0.5627, 0.7515], ["Te", "4e", 0.4165, 0.6835, 0.1956], ["O", "4e", 0.0519, 0.146, 0.7264], ["O", "4e", 0.1439, 0.5614, 0.4169], ["O", "4e", 0.3173, 0.6358, 0.8382], ["O", "4e", 0.4335, 0.0904, 0.267], ["O", "4e", 0.4445, 0.2448, 1.0019]], "relaxed_in": "r²SCAN", "starting_structure": "a calculated one from the Materials Project"}, "ground_state": {"method": "r²SCAN", "program": "dft", "energy_above_hull_meV_per_atom": 0, "magnetic_order": "none"}, "notes_on_the_results": {"notes": ["The conductivity isn't settled, since at 600 K the calculated widths of its phonons are on average 9.3% of their frequencies, and we trust this perturbation theory only up to 8%. The fitted force constants give no imaginary phonon.", "The solution itself came to 0.81 W/(m K), as a mean over directions. That and the figures below may be far off, and count as no values. In our tests, crystals that were too anharmonic mostly came out at 0.4 to 0.9 times their measured conductivities, but CuI at 4 times. The force constants were fitted to the forces in 70 randomly displaced supercells, with Born charges found by perturbation theory with r²SCAN.", "By direction, the solution came to 0.73 W/(m K) along a, 0.70 along b and 0.99 along c, and its principal values are 0.68, 0.70 and 1.06. The lowest lies 21° from a.", "The heat capacity is 2.18 MJ/(m³ K). In displacements as large as classical thermal motion's, the cubic forces are 26% of the harmonic ones. The strongest bonds set that figure, which says little of a loosely held atom. Over all the modes, most of which carry little heat, the phonons' widths are on average 9.3% of their frequencies. Four-phonon collisions make 19% of the scattering of those that carry the heat.", "Half of the heat is carried by phonons below 35 cm⁻¹, and nine tenths below 163, in a spectrum that reaches 786 and whose widest gap runs from 454 to 591. Half is carried by free paths of over 5.5 nm, in modes that hold 0.70% of the heat capacity. Half is carried by phonons that are faster than 1.8 km/s, and half by those that live longer than 3.0 ps. These medians follow whichever modes still carry the heat, so more scattering can raise them.", "By frequency, in steps of 50 cm⁻¹ from zero, the shares of the heat are 69, 14, 7, 2, 1, 1, 1 and 1%, with 4% above 400. By branch, counted from the lowest at each wavevector, the first 6 carry 20, 22, 14, 6, 8 and 2%, and the other 102 together 27%.", "These are the 8 modes with the largest shares of the heat on this mesh of 135 wavevectors, each with its number of equivalent wavevectors, its frequency, speed and lifetime, and their joint share: branch 3 at q = (0, 0, 1/9), ×2, 24 cm⁻¹, 3.4 km/s, 6.7 ps, 3.2%; branch 3 at q = (1/5, 0, 0), ×2, 32 cm⁻¹, 3.3 km/s, 5.0 ps, 3.1%; branch 2 at q = (0, 0, 1/9), ×2, 16 cm⁻¹, 2.3 km/s, 14 ps, 2.9%; branch 2 at q = (0, 1/3, 0), ×2, 17 cm⁻¹, 2.2 km/s, 12 ps, 2.9%; branch 1 at q = (0, 0, 1/9), ×2, 13 cm⁻¹, 2.0 km/s, 16 ps, 2.5%; branch 5 at q = (0, 1/3, 1/9), ×4, 36 cm⁻¹, 3.0 km/s, 3.4 ps, 2.4%; branch 1 at q = (1/5, 1/3, 0), ×4, 23 cm⁻¹, 2.2 km/s, 5.4 ps, 2.2%; branch 2 at q = (1/5, 1/3, 0), ×4, 24 cm⁻¹, 2.1 km/s, 5.4 ps, 2.2%. The modes nearest Γ also stand for the longer waves that the mesh misses, so their shares, and those of the lowest frequencies, depend on the mesh. The four-phonon rates are sampled at random, so the lifetime and share of a mode that is scattered mostly that way can be far off.", "It would be 13% higher without four-phonon scattering, the same with one isotope of each element, and the same by relaxation times, which treat every collision as resisting the flow. Tunnelling between modes gives 55% of it, or 0.45 W/(m K), which is left out of the shares of the heat above. Our own correction for the longest sound waves, which phono3py's mesh samples poorly, gives 8% of the conductivity. In grains of 100 nm, whose walls scatter every phonon, it is 0.78 W/(m K), or 96% as much. That includes 0.45 W/(m K) of tunnelling, which was calculated again with the walls' scattering added to the modes' widths. Of the heat in those grains, tunnelling aside, half is carried below 37 cm⁻¹ and nine tenths below 192, and the lowest three branches carry 53%. With tunnelling, the conductivity within such a grain is 0.70 W/(m K) along a, 0.67 along b and 0.95 along c. Tunnelling isn't calculated again for the mean values without four-phonon scattering and with one isotope of each element, but is held at 0.45 W/(m K).", "By the fitted force constants, the lowest optical mode at Γ is 33 cm⁻¹, moving the atoms mostly along a, with 48% of its kinetic energy on Te (32% on Te1 and 16% on Te2), 29% on K (16% on K1 and 13% on K2) and 23% on O; and the lowest mode of the waves that double the cell, at q = (0, 1/2, 0), is 19 cm⁻¹, moving the atoms mostly along a, with 60% of its kinetic energy on Te (31% on Te1 and 29% on Te2), 20% on K (11% on K1) and 20% on O. Under 40 cm⁻¹ the fit can be off by tens of cm⁻¹, and can hide a weak instability. A mode can be low because its atoms are heavy, so these shares needn't show which atom is held most loosely.", "At 600 K its phonons are strongly damped. Heat then also shifts their frequencies, which is left out, and can change the value by a third or more.", "A separate calculation of its harmonic spectrum, by frozen waves, found no imaginary mode at its own wavevectors."]}, "run_times": {"this_property": ["Drawing of randomly displaced supercells: 3 s on 4 vCPUs (AMD EPYC).", "r²SCAN single point, 74 runs: from 10 s (108 atoms, 2 k-points) to 60 s (108 atoms, 2×2×2 k-mesh) on 16 vCPUs, summing to 29 min.", "r²SCAN DFPT permittivity and Born charges with their ground state (36 atoms, 18 k-points, further k-points of its own for the field's response): 41 s on 16 vCPUs (Intel Xeon).", "phono3py and FourPhonon, phonon Boltzmann transport with three-phonon scattering and randomly sampled four-phonon processes, after a fit of force constants to given forces (36 atoms, 135 three-phonon q-points): 13 min on 16 vCPUs (Intel Xeon).", "Together these used 12 vCPU-hours."]}}